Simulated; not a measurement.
{"formula": "SrGa2Ge2O8", "space_group": "P2_1/c", "property": "band gap", "method": {"name": "HSE06, without phonons or spin–orbit coupling, but for the values that name the coupling", "program": "dft"}, "values": {"band_gap_eV": 5.15, "gap_type": "direct", "valence_top_at": "Γ", "conduction_bottom_at": "Γ", "least_direct_gap_eV": 5.15, "band_gap_with_spin_orbit_eV": 5.15}, "structure": {"cell": {"a": 8.592, "b": 9.694, "c": 9.214, "beta": 90.51}, "sites": [["Sr", "4e", 0.2499, 0.0869, 0.1152], ["Ga", "4e", 0.069, 0.6934, 0.0532], ["Ga", "4e", 0.4329, 0.0762, 0.7348], ["Ge", "4e", 0.0618, 0.0799, 0.7428], ["Ge", "4e", 0.4411, 0.6986, 0.0575], ["O", "4e", 0.0166, 0.0789, 0.3089], ["O", "4e", 0.0666, 0.6271, 0.6183], ["O", "4e", 0.0697, 0.1976, 0.6001], ["O", "4e", 0.2448, 0.075, 0.8292], ["O", "4e", 0.2614, 0.6348, 0.0022], ["O", "4e", 0.4243, 0.1981, 0.5843], ["O", "4e", 0.433, 0.6296, 0.6174], ["O", "4e", 0.4809, 0.0917, 0.3055]], "relaxed_in": "r²SCAN", "starting_structure": "a measured one from the Crystallography Open Database"}, "ground_state": {"method": "r²SCAN", "program": "dft", "energy_above_hull_meV_per_atom": 0, "band_gap_eV": 3.94, "magnetic_order": "none"}, "notes_on_the_results": {"notes": ["Spin–orbit coupling doesn't change the gap in r²SCAN on this structure, and so is taken not to change HSE06's."], "on_the_method": {"known_error": "In our tests on crystals other than halides to which it gave 4 to 6 eV, HSE06 missed 14 measured band gaps by 0.4 eV on average, nearly always too narrow, and 28 edges of absorption by as much, either way."}}, "run_times": {"this_property": ["HSE06 single point with band energies (52 atoms, 8 k-points, bands at 4 k-points): 62 s on 32 vCPUs (AMD EPYC).", "r²SCAN+SOC single point with band energies (52 atoms, 16 k-points, with a search for the band edges over many further k-points): 75 s on 16 vCPUs (AMD EPYC).", "Together these used 53 vCPU-minutes.", "Of these, the runs added for a study of the band edges with spin–orbit coupling (methods run: r²SCAN+SOC) used 20 vCPU-minutes.", "A calculation may also rest on runs that weren't added for it."]}}